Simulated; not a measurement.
{"formula": "Ba2Ca2BiSbSe", "space_group": "I4mm", "property": "large polarons", "method": {"name": "r²SCAN+rVV10, by Fröhlich's model and Feynman's solution of it, from the band masses, the Born charges and the vibrations at Γ, with the response to a field in r²SCAN", "program": "dft", "known_error": "In our tests on six simple semiconductors and halides, the electrons' coupling lay within 20% of the value that follows from measurements in five (listed by Devreese, arXiv:cond-mat/0004497) and was half of it in CuCl (whose measured phonon we took from memory), and holes, edges of d or f bands and compounds of Pb, Bi or Po weren't tested."}, "notes": ["Spin–orbit coupling is left out. Where an edge is made of the levels of Bi or Sb or Se, other than s levels, it can change that carrier's mass severalfold, and the other values change with the mass.", "Masses are in electron masses, at the polar phonons' energy from each band edge, and α is the Fröhlich coupling. The model leaves out short-range forces, which can trap a carrier whatever its α.", "Here k is in the reciprocal vectors of the cell that is given.", "The remaining notes are on the crystal's structure and ground state.", "The ground state's two gaps alone don't show whether spin–orbit coupling has inverted the bands.", "Without spin–orbit coupling, the gap in r²SCAN+rVV10 of a compound of Pb, Bi or Po can be far wider than the real one, as it is in PbTe and Bi₂Te₃.", "With spin–orbit coupling a gap in r²SCAN+rVV10 is usually too narrow, unless the bands are inverted, so it needn't be nearer the real one than the gap without."], "caution": "Some of these results are doubtful; see the notes after them.", "structure": {"cell": {"a": 5.356, "c": 18.148}, "sites": [["Ba", "2a", 0, 0, 0], ["Ba", "2a", 0, 0, 0.3531], ["Ca", "4b", 0, 0.5, 0.1739], ["Bi", "2a", 0, 0, 0.8029], ["Sb", "2a", 0, 0, 0.5504], ["Se", "2a", 0, 0, 0.1766]], "relaxed_in": "r²SCAN+rVV10", "starting_structure": "a calculated one from the Open Quantum Materials Database"}, "values": {"electron_frohlich_coupling": 1.29, "electron_polaron_binding_meV": 19, "electron_polaron_mass_m_e": 0.33, "hole_frohlich_coupling": 2.24, "hole_polaron_binding_meV": 33, "hole_polaron_mass_m_e": 0.94, "mean_longitudinal_polar_phonon_meV": 14}, "ground_state": {"method": "r²SCAN+rVV10", "program": "dft", "energy_above_hull_meV_per_atom": 55, "magnetic_order": "none"}, "notes_on_the_results": {"notes": ["ε∞ is 9.20 and ε₀ is 35.0, and 1/ε∞ − 1/ε₀, as a mean over directions, is 0.0785. The longitudinal polar modes that screen most lie between 6 and 19 meV. One mean stands for them only roughly.", "Electrons, at the zone-boundary point k = (0, 0, 1): the conductivity mass is 0.25, and α uses ⟨√m⟩² = 0.28. Summed over the polar modes, α is 1.29, and with a mean phonon of 14 meV the length √(ħ/2mω) is 30.6 Å. The polaron is bound by 19.0 meV, and its mass is 0.33. With the band's anisotropy, the coupling adds to the polaron's mass, to first order, as α = 1.56 would in a round band. By direction and band, the masses run from about 0.17 to 1.2 or more, so one mass stands for them only roughly.", "Holes, at a point near k = (0.1, 0, 0): the conductivity mass is 0.49, and α uses ⟨√m⟩² = 0.79. Summed over the polar modes, α is 2.24, and with a mean phonon of 14 meV the length √(ħ/2mω) is 18.5 Å. The polaron is bound by 32.6 meV, and its mass is 0.94. With the band's anisotropy, the coupling adds to the polaron's mass, to first order, as α = 3.21 would in a round band. By direction and band, the masses run from about 0.23 to 4.4 or more, so one mass stands for them only roughly. The band is no ellipsoid, and by a rough estimate its warping could change the polaron's mass by a tenth to a fifth. Another valley at the zone-boundary point k = (0, 0, 1), 0.05 eV further from the gap, is left out.", "Each band within 0.12 eV of an edge is calculated out to 0.4 Å⁻¹ from it, and interpolated smoothly between the calculated directions. The conductivity mass is from the carriers' mean squared speed in those bands, by Boltzmann's weights. Their kT is set to two fifths of the phonons' energy, so that a parabolic band's current would be carried at that energy.", "For the coupling and the range of masses, a band is taken as a parabola in each direction, which understates α and the polaron's mass where it flattens further out. Where it doesn't reach the phonons' energy, the parabola is fitted where it comes nearest to that, and is rough. In the coupling, a split-off band counts by its Boltzmann factor at 300 K, or is left out if it's over 0.04 eV away and flat in some direction. A polaron's mass is the conductivity mass times the factor that Feynman's whole solution gives for the ellipsoid that best fits its band.", "With so narrow a calculated gap, ε∞ and a light band's mass can be far off, and the polarons' values with them.", "Spin–orbit coupling may invert the bands, and these values, which leave it out, could then be far off."]}, "run_times": {"this_property": ["r²SCAN+rVV10 finite-difference Γ-point phonons with their ground state, 2 runs (7 atoms): 65 s (100 k-points) and 3.7 min (392 k-points) on 16 vCPUs (Intel Xeon).", "r²SCAN DFPT permittivity and Born charges with their ground state (7 atoms, 100 k-points, 8×8×8 k-mesh for the density and further k-points of its own for the field's response): 59 s on 16 vCPUs (Intel Xeon).", "r²SCAN+rVV10 single point with band energies, 4 runs (7 atoms, 100 k-points): from 13 s (bands at 3 k-points) to 64 s (bands at 49 k-points) on 4 vCPUs (Intel Xeon), summing to 2.2 min.", "r²SCAN+rVV10 single point with band energies (7 atoms, 100 k-points, bands at 99 k-points): 17 s on 16 vCPUs (Intel Xeon).", "r²SCAN+rVV10 single point with band energies (7 atoms, 100 k-points, bands at 169 k-points): 69 s on 4 vCPUs (Intel Xeon).", "Together these used 1.8 vCPU-hours."]}}